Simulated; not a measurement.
{"formula": "Cu2TiSe3", "space_group": "C2/m", "property": "point defect", "of": {"defect": "F on Se's site", "site": ["Se", "4i", 0.0901, 0, 0.8431]}, "method": {"name": "HSE06 supercell at one k-point, with the atoms held where r²SCAN left them after a search in PBEsol, and corrected for its size", "program": "VASP 6.6.1, with our DFT code for the band gap and the permittivities, and pydefect 0.10.1 for the correction"}, "notes": ["Charges from +1 to −1 were calculated, in a supercell of 48 atoms whose images lie 10.1 Å apart. There, at one mean-value k-point, away from Γ, VASP relaxed twelve defect structures with PBEsol, and then, with r²SCAN, the best at each charge that the defect held. A relaxation stops, often at its first step in the second functional, once it is predicted to gain under 4 meV more in the first or 8 meV in the second, and that gain is counted. One that runs out of steps may have up to 50 meV left. The size correction (after Kumagai and Oba) uses a static permittivity of 12 to 31 by axis, from our DFT code's perturbation theory with r²SCAN. That functional gives this crystal a direct gap of only 0.47 eV, so the permittivity is a rough one, from a coarse k-mesh that avoids the points of high symmetry. Of three sites it is on the one that is lowest at a charge of +1, by 0.02 and 0.53 eV in PBEsol. Its other charges were started only there, and on another site its levels may differ.", "Only the nearest neighbours are listed, so longer bonds may be left out.", "A shallow level's depth isn't the hybrid's own, since the model takes its mass and permittivity from the study in r²SCAN.", "The remaining notes are on the crystal's structure and ground state.", "r²SCAN puts Cu's and Ag's filled d levels too high, so such a compound's gap is typically 0.6 to 1.1 eV too narrow, and can close."], "caution": "Some of these results are doubtful; see the notes after them.", "structure": {"cell": {"a": 18.724, "b": 3.758, "c": 6.691, "beta": 95.09}, "sites": [["Cu", "4i", 0.0418, 0, 0.1635], ["Cu", "4i", 0.2898, 0, 0.5626], ["Ti", "4i", 0.3532, 0, 0.9427], ["Se", "4i", 0.0901, 0, 0.8431], ["Se", "4i", 0.2448, 0, 0.2107], ["Se", "4i", 0.4172, 0, 0.6409]], "relaxed_in": "r²SCAN", "starting_structure": "a calculated one, made by putting other elements into a structure from the Materials Project or the Crystallography Open Database and relaxing it with the learned potential PET-OMat"}, "values": {"host_band_gap_eV": 0.84, "stable_charges": [1, 0], "further_charges_may_be_stable": true, "transition_levels": [{"charges": "+1/0", "above_valence_band_eV": 0.74, "below_conduction_band_eV": 0.1, "kind": "shallow donor"}]}, "ground_state": {"method": "r²SCAN", "program": "our DFT code", "energy_above_hull_meV_per_atom": 0, "magnetic_order": "none"}, "notes_on_the_results": {"notes": ["VASP then ran HSE06 on two of the defect's structures and on the perfect cell, with the atoms held. Those are the states that were stable in r²SCAN or might become so, and the hybrid hasn't tested any other charge. The valence-band top is the perfect cell's highest level, moved by r²SCAN's step from its k-point to the true top, and the gap of 0.8 eV is HSE06's by our DFT code.", "As the Fermi level rises through the gap, the defect's charge goes from +1 to 0. (+1/0) is shallow: no deeper state of its electron was found, and a hydrogen-like model with a calculated band mass of 2.3 free-electron masses binds it by roughly 0.099 eV. No negative state was found to be stable in the gap.", "Counting from the valence-band top, the study from r²SCAN's energies, in the same gap, has (+1/0) shallow, about 0.099 eV from the conduction-band bottom by a hydrogen-like model.", "At a charge of +1, it has 2 Ti at 2.05 Å, where Se had 2 Cu at 2.40 to 2.47 Å and 2 Ti at 2.54 Å (of which 2 Cu are now 2.76 to 3.36 Å away), and lies 0.8 Å off the site.", "At a charge of −1 the extra electrons spread widely from each of the search's usual starting structures that settled in PBEsol, whose conduction band lies too low. So four distorted starting structures were relaxed again at a k-point where that band lies 0.19 eV higher. None gave a settled structure with those electrons localised in the gap. A DX centre isn't ruled out."], "on_the_method": {"known_error": "Twenty donors' levels were 0.13 eV from measured ones on average, but the eight deeper than 0.1 eV were 0.3 off and the worst 1.2."}}, "run_times": {"this_property": ["Our DFT code, r²SCAN single point (12 atoms, 36 k-points): 9 s on 4 vCPUs (Intel Xeon).", "Our DFT code, HSE06 single point with band energies (12 atoms, 80 k-points, bands at 4 k-points): 4.3 min on 16 vCPUs (AMD EPYC).", "Our DFT code, HSE06 single point (12 atoms, 80 k-points): 3.1 min on 16 vCPUs (AMD EPYC).", "Our DFT code, r²SCAN single point with band energies (12 atoms, 135 k-points, bands at 4 k-points): 23 s on 4 vCPUs (Intel Xeon).", "Our DFT code, r²SCAN DFPT permittivity and Born charges with their ground state (12 atoms, 36 k-points): 3.6 min on 16 vCPUs (AMD EPYC).", "Our DFT code, r²SCAN DFPT Γ-point phonons with their ground state (12 atoms, 36 k-points): 16 min on 16 vCPUs (AMD EPYC).", "pydefect, finite-size charge corrections, 12 runs: 2 to 3 s each on 4 vCPUs (AMD EPYC), summing to 32 s.", "Its runs, timed or not, include those on the perfect crystal, and the semilocal search for the defect's structures."]}}